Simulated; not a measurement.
{"formula": "Sr3Ge4Si2", "space_group": "C2/m", "property": "orbital make-up of the electronic states", "method": {"name": "r²SCAN, with Löwdin's projections of the states", "program": "our DFT code", "known_error": "In our tests on 61 crystals, our DFT code and VASP agreed within 0.05 eV on a centre and 1 point on a share nine times in ten, but another choice of orbitals often changes a share by 10 to 60% of itself, and typically moves a centre by 0.1 eV, or by 0.3 for an early metal's d and 0.7 for a metal's p."}, "notes": ["Our DFT code projects the states on free atoms' orbitals, made orthogonal by Löwdin's method, and our own script averages over energy, so counts and shares are approximate.", "A shell's centre is the mean energy of the middle 80% of its filled states, over all its element's atoms, and its marks are the means around their 10% and 90% points. Its count includes its share of the bonds, so a formally empty shell has one too.", "Energies are from the Fermi level, and states are counted down to −17 eV. A shell may have gaps between its marks, so its centre is a mean and needn't be a level. Weight in a distant band can pull a mark far out, and the centre too.", "Densities of states are of both spins, and are converged to about 5%, except beside narrow peaks and in dips. Those at the Fermi level are averaged over about 0.1 eV, so beside a steep edge they take in its tail.", "The rest of the states lies in shells that aren't named, such as most elements' outer s, or in no orbital, as between the atoms. Most metals' empty p shells aren't projected on, so their neighbours' counts and shares take in part of that weight.", "The empty d shell of Sr is projected on for the shares, and not for the counts.", "The d shell of Sr is wide enough to take in part of the neighbours' states, so its weight at the Fermi level can be too high."], "caution": "The crystal's structure or ground state is in some doubt; see the notes after the results.", "values": {"filled_shells": {"Ge 4s": {"electrons_per_atom": 1.5, "centre_eV": -8.73, "lower_mark_eV": -11.3, "upper_mark_eV": -2.8}, "Ge 4p": {"electrons_per_atom": 3.2, "centre_eV": -3.06, "lower_mark_eV": -7.5, "upper_mark_eV": -0.8}, "Si 3p": {"electrons_per_atom": 3.1, "centre_eV": -3.48, "lower_mark_eV": -8.6, "upper_mark_eV": -1.0}}, "states_at_the_fermi_level_per_eV_per_atom": 0.33, "mean_states_per_eV_per_atom_in_ranges_from_the_fermi_level": {"−1.5 to 0 eV": 0.4, "−0.3 to 0 eV": 0.34, "0 to 0.3 eV": 0.36, "0 to 1.5 eV": 0.42}, "shares_at_the_fermi_level_percent": {"Ge 4p": 33, "Sr 4d": 30, "Si 3p": 19, "Ge 4s": 7, "the rest": 10}, "states_at_the_fermi_level_per_eV_per_atom_of_its_element": {"Sr 4d": 0.3, "Ge 4s": 0.055, "Ge 4p": 0.25, "Si 3p": 0.29}}, "structure": {"cell": {"a": 12.266, "b": 4.012, "c": 9.403, "beta": 102.5}, "sites": [["Sr", "2a", 0, 0, 0], ["Sr", "4i", 0.3438, 0, 0.3392], ["Ge", "4i", 0.0648, 0, 0.3743], ["Ge", "4i", 0.2754, 0, 0.9355], ["Si", "4i", 0.3753, 0, 0.7327]], "relaxed_in": "r²SCAN", "starting_structure": "a calculated one from the Alexandria database"}, "ground_state": {"method": "r²SCAN", "program": "our DFT code", "energy_above_hull_meV_per_atom": 80, "magnetic_order": "none"}, "notes_on_the_results": {"notes": ["Within 1.5 eV of the Fermi level the density of states, per eV and atom and averaged over about 0.1 eV, is highest (0.59) at −1.35 eV. Within 1.5 eV of the Fermi level it is lowest (0.33) at −0.30 eV.", "The remaining notes are on the crystal's structure and ground state.", "Started from a learned potential's guess instead, DFT relaxes the crystal into another form, with space group C2/m and 25.49 Å³ per atom, which is 22 meV per atom lower, and which the energy above the hull doesn't count."]}, "run_times": {"this_property": ["Our DFT code, r²SCAN single point with density of states, 2 runs (9 atoms, 324 k-points, 2,023-point k-mesh for the density of states): 35 to 46 s each on 16 vCPUs (AMD EPYC).", "Of these, the runs added for the analysis of the shells (methods run: r²SCAN) used 9.3 vCPU-minutes.", "Of these, the runs added for the analysis of the Fermi level (methods run: r²SCAN) used 12 vCPU-minutes.", "A calculation may also rest on runs that weren't added for it."]}}